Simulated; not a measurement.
{"formula": "K3Np2PuS6", "space_group": "C2/m", "property": "magnetic ordering temperature, exchange couplings and magnons", "method": {"name": "r²SCAN+rVV10 fit to collinear orders' energies, with a classical Monte Carlo", "program": "The DFT code and UppASD 6.0.2", "known_error": "Our tests had too few crystals with such spins to give its error."}, "notes": ["These values belong to the calculated collinear order, which may well not be the real one, and another order would have others.", "The Curie–Weiss temperature is much rougher than an ordering temperature, and can have the wrong sign where couplings compete.", "The remaining notes are on the crystal's structure and ground state.", "A partly filled 5f shell has several states in r²SCAN, and a calculation can end in one that is up to 0.1 eV per atom above the lowest, with another gap and another ranking of the magnetic orders.", "The ground state's moments on neptunium and plutonium are the spins alone, without the orbital moments that spin–orbit coupling brings. The real moments on neptunium and plutonium, and their order, may be quite different, or they may vanish.", "r²SCAN puts the filled 5f levels of neptunium and plutonium too high and the empty ones too low, so the real gap may be much wider than r²SCAN's.", "With spin–orbit coupling a gap in r²SCAN+rVV10 is usually too narrow, so it needn't be nearer the real one than the gap without.", "r²SCAN+rVV10 can choose the wrong magnetic order, or give one to a crystal that really has none."], "caution": "Some of these results are doubtful; see the notes after them.", "values": {"curie_temperature_K": null}, "structure": {"cell": {"a": 7.175, "b": 12.407, "c": 7.635, "beta": 108.3}, "sites": [["K", "2a", 0, 0, 0], ["K", "4g", 0, 0.3333, 0], ["Np", "4h", 0, 0.1665, 0.5], ["Pu", "2d", 0, 0.5, 0.5], ["S", "4i", 0.2358, 0, 0.7076], ["S", "8j", 0.2353, 0.3335, 0.7072]], "relaxed_in": "r²SCAN+rVV10", "starting_structure": "a calculated one from the Alexandria database"}, "ground_state": {"method": "r²SCAN+rVV10", "program": "dft", "energy_above_hull_meV_per_atom": 0, "magnetic_order": "ferromagnetic", "kind_of_order_is_decided_in_this_method": false}, "notes_on_the_results": {"notes": ["The fit is too poor for any of the figures below to be given as a value. Such a misfit comes from couplings of more than two spins, from orbitals that are filled differently in different orders, or from longer couplings than could be fitted.", "The couplings are from the energies of collinear orders, with the relaxed crystal held. 23 runs were made, in cells of up to 24 atoms, of which 3 are left out, for moments that changed their sizes or directions. The k-meshes have 30 to 63 points.", "They are fitted to E = −Σ J e·e over pairs of unit vectors, so a positive J favours parallel spins. There are 8 couplings, out to 7.6 Å, which take in those of longer bonds. Of the couplings, 6 are too small to tell from none, and taken as none. The fit has no separate term for 4 bonds within that reach, the shortest at 7.18 Å, so their couplings are either missing or taken in by others. The fit misses the energies by 22 meV per spin, where those energies span 150 meV per spin. The spins are Np 4.0 and Pu 5.0 μB, by the orders' net moments. Spin–orbit coupling is left out, and the functional describes the f moments of Np and Pu badly, so what follows may be far from the truth.", "The chief couplings in meV, each with the first atom's number of such neighbours: Np–Np +49.1 (1 at 4.14 Å), +29.2 (2 at 4.14 Å).", "All of one atom's couplings add up to: Np +107, Pu 0.00 meV.", "In the model this order is stable against every small turn, so no spiral, canting or other order lies lower.", "In a classical Monte Carlo (UppASD) it orders at 141 K, against 415 K in mean field. In one direction its order has next to no stiffness, since its layers or chains are hardly coupled or since couplings cancel, and a lone layer or chain of such spins never quite orders. So the Monte Carlo's figure is only an estimate: the temperature at which the order spreads across the finite sample that was simulated, or across one of its layers. Whether and where the real crystal orders would depend on its anisotropy and on quantum fluctuations, which are left out. The Curie–Weiss temperature is +233 K for these classical spins.", "Magnons, by UppASD's linear spin-wave theory without anisotropy: their band is 107 meV wide, and some spins twist almost freely, at least in one direction, so no stiffness is given for the long waves.", "With the same couplings, quantum spins that all had one S would have mean-field and Curie–Weiss temperatures (S + 1)/S times as large as these classical ones. But the model's moments differ in size, and if the real spins do too, no such factor holds.", "The remaining notes are on the crystal's structure and ground state.", "The magnetic order is undecided, since the lowest states are too close to rank with confidence."]}, "run_times": {"this_property": ["r²SCAN+rVV10 single point, 24 runs (spin-polarised): from 67 s (12 atoms, 63 k-points) to 43 min (24 atoms, 32 k-points) on 16 vCPUs, summing to 5.2 h.", "r²SCAN+rVV10 single point, with its SCF unconverged, 3 runs (24 atoms, spin-polarised): from 2.8 min (30 k-points) to 12 min (32 k-points) on 16 vCPUs, summing to 18 min.", "UppASD, classical Heisenberg Monte Carlo temperature scan with the model's ground state and spin waves (3 spins and 3 couplings per cell, supercells of some thousands of spins): 33 s on 16 vCPUs (AMD EPYC).", "Together these used 89 vCPU-hours."]}}